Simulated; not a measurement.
{"formula": "In2AsSe", "space_group": "R-3m", "property": "vacancy", "of": {"defect": "Se vacancy", "charge": 0}, "method": {"name": "r²SCAN supercell, relaxed in a fixed cell", "program": "dft", "known_error": "In 25 pure metals the vacancy's energy was 0.3 eV from the measured one on average and up to 1.1 eV off; no alloy or metallic compound was checked, and of magnetic compounds only two oxides, whose O vacancies were 0.3 and 0.9 eV too high."}, "notes": ["It is in a supercell of 48 atoms that repeats every 10.8 Å.", "Its cell was run without spin, so no moment was looked for.", "In the compound the chemical potential of Se is at most its element's, and wherever it is lower, the vacancy costs less by as much."], "structure": {"cell": {"a": 4.069, "c": 19.889}, "sites": [["In", "6c", 0, 0, 0.2556], ["As", "3a", 0, 0, 0], ["Se", "3b", 0, 0, 0.5]], "relaxed_in": "r²SCAN", "starting_structure": "a calculated one from the Alexandria database"}, "values": {"formation_energy_with_its_atom_put_in_its_element_eV": 2.68, "the_same_with_no_atom_moved_eV": 2.81, "element_as": "trigonal Se (space group P3_121)", "change_of_net_moment_muB": null}, "ground_state": {"method": "r²SCAN", "program": "dft", "energy_above_hull_meV_per_atom": 117, "magnetic_order": "none"}, "notes_on_the_results": {"notes": ["Relaxing moves the nearest atoms: 6 In by 0.14 Å outwards.", "A learned potential (PET-OMat) gave DFT its first guess. It also pushed the atoms around this vacancy to look for other minima, and the lowest that it reached in that way led DFT to a higher form. Also relaxed: the same site from a pushed guess, 0.06 eV higher (its largest move is In's 1.07 Å and its shortest new contact is In–In at 3.53 Å)."]}, "run_times": {"this_property": ["The learned potential PET-OMat, relaxations of a supercell with a vacancy (47 atoms, 1 defect position): 30 s on 16 vCPUs (AMD EPYC).", "r²SCAN relaxation in a fixed cell, 3 runs (16 k-points): from 32 s (48 atoms, 4 steps) to 60 s (47 atoms, 7 steps) on 16 vCPUs (AMD EPYC), summing to 2.2 min.", "r²SCAN single point, 2 runs (4 atoms): 7 s (192 k-points) and 29 s (1,536 k-points) on 4 vCPUs (AMD EPYC).", "r²SCAN single point, 3 runs (47 atoms): from 27 s (16 k-points) to 2.2 min (128 k-points) on 16 vCPUs (AMD EPYC), summing to 3.9 min.", "Together these used 1.8 vCPU-hours.", "Its runs, timed or not, include those on the perfect crystal, but not any shared ones behind its element's energy."]}}